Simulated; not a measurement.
{"pair": "Ar–Tl", "atomic_numbers": [18, 81], "series": ["Short-range repulsion between Ar and another atom", "Short-range repulsion between Tl and another atom"], "about": "The energy of two neutral atoms as they're pushed together, over that of the separate atoms in the same method. It sets how an ion scatters and slows in plasma etching, sputtering and implantation. Each value is that of the lowest electronic state found with the nuclei at rest. A real collision can be too fast to stay in that state, and can eject electrons, and in a solid the neighbours change the last few eV.", "method": "All-electron calculations in PySCF, spin-unrestricted, with scalar relativity (spin-free X2C), Gaussian nuclei, density fitting and no spin–orbit coupling. The basis is Dyall's uncontracted all-electron triple-zeta one, to which we added even-tempered diffuse functions, and d and f functions in its gaps. It has no counterpoise correction. Of the functionals, r²SCAN is the main one, and only ωB97M-V has a term for dispersion.", "search": "At each distance r²SCAN searched the spins and the numbers of filled σ, π, δ and φ orbitals, in the like double-zeta basis, with real orbitals and the symmetry C2v. It moved one electron at a time, tried the neighbouring distances' configurations and orbitals, and tried opposite spins on the two atoms. The other methods ranked up to twelve of its configurations within 2 eV of its lowest, in that basis. Its own lowest few and each of theirs were then run in the triple-zeta basis, where each method gives its lowest. They all start from r²SCAN's orbitals, so they can miss a state that it puts higher or lacks, as where Hartree–Fock would part the two spins further, or slide into another of the same symmetry. No solution's stability was tested, so one may be a saddle point, and too high. For each free atom, up to eight within 2 eV were run in every method. A d-block atom was also run from every high-spin filling of its s and d orbitals, and of their hybrids. Under about 100 eV, Hartree–Fock then made a like search of its own for the pair, and gives the lower of its two results. MP2 and CCSD(T) weren't run on that search's states.", "correlated_methods": "CCSD(T) is unrestricted MP2 in the triple-zeta basis, plus the difference between CCSD(T) and MP2 in the double-zeta one, without its highest empty orbitals. For the pair it's the lowest over the configurations that are lowest in r²SCAN, ωB97M-V or MP2. A run with an amplitude over 0.6 has broken down, and isn't counted, for the pair or for an atom. CCSD(T) also needs the same Hartree–Fock determinant in both bases. So under 100 eV it isn't given where a jump in the difference between their MP2 correlation energies suggests otherwise, as at about 0.2% of points. MP2 and CCSD(T) correlate the outer 21 of the 99 electrons, and are given only at distances where a gap still lies between those and the rest. In MP2 tests of four heavy pairs that freeze shallow shells, that raised the repulsion by up to 4% at 20 to 110 eV, and by up to 16% at a few eV.", "formulas": "ZBL, Kr–C and Molière aren't calculations of this pair. They're the general screened Coulomb formulas that simulators of sputtering and implantation use, with the last two on Firsov's screening length, as in SDTrimSP's manual (Mutzke et al., report IPP 2019-02).", "numerical_checks": "A sample of 89 pairs was searched again, about twice as widely. Atoms with open d shells are the hardest to search, and there is one such atom in 39 of those pairs, and two in 14. Of the sample's 1845 distances, the second search was over 0.05 eV lower at 5 (at worst by 0.08 eV, for Mg–La at 2.2 Å, or 4% of its energy of 2.11 eV), and the first at 4 (at worst by 0.12 eV, for Br–Zr at 2 Å, or 7.1% of its energy of -1.67 eV). At 24 test geometries of 12 pairs, a much finer grid, exact integrals on the same density, and dropping fewer nearly dependent functions each moved r²SCAN's repulsion by at most 0.004 eV, and at most 0.7%.", "lab_check": "This sort of pair hasn't been checked against measurements, which we have only for pairs of noble gases. Pairs of noble gases missed our check against 26 curves of 14 pairs, which were fitted to the scattering of fast beams between 1954 and 1974, and mostly come from one review (Leonas, Sov. Phys. Usp. 15, 266 (1973)). At the middles of those curves, from 0.4 to 78 eV, r²SCAN's closest approach is off by a mean 5.4% (the mark was 5%, the signed mean is +3.7% and the worst 13%), CCSD(T)'s by 5.4% and the ZBL formula's by 9.7%. In its changes between pairs, of a mean 0.61 Å, r²SCAN is off by 21% (the mark was a third), with the right sign in 219 of the 222 over 0.1 Å.", "doubts": ["All the methods lack spin–orbit coupling, which is strong in Tl. In rough tests of six pairs with W, Pt, Pb or Bi (smeared r²SCAN without spin, in the double-zeta basis), it raised the repulsion by 8 to 48% at 2 to 5 eV, and moved it by up to 5% near 35 eV, and by at most 0.6% over 200 eV. So the last few eV are probably too low, and the free atom's spin needn't be the real one's."], "free_atoms_in_r²SCAN": {"Ar": {"spin": 0, "highest_filled_level_eV": -10.71}, "Tl": {"spin": 1, "highest_filled_level_eV": -2.89}}, "energies_eV": [{"distance_Å": 0.3, "r²SCAN": 8448.3, "LDA": 8428.9, "PBE0": 8444.2, "ωB97M-V": 8448.3, "Hartree–Fock": 8457.9, "ZBL": 9025.8, "Kr–C": 8341.5, "Molière": 8879.2}, {"distance_Å": 0.35, "r²SCAN": 5701.0, "LDA": 5683.5, "PBE0": 5697.7, "ωB97M-V": 5701.5, "Hartree–Fock": 5712.0, "ZBL": 6053.7, "Kr–C": 5570.9, "Molière": 6206.6}, {"distance_Å": 0.4, "r²SCAN": 3959.0, "LDA": 3943.8, "PBE0": 3956.3, "ωB97M-V": 3959.5, "Hartree–Fock": 3968.7, "ZBL": 4202.0, "Kr–C": 3842.2, "Molière": 4473.3}, {"distance_Å": 0.45, "r²SCAN": 2815.0, "LDA": 2802.5, "PBE0": 2813.3, "ωB97M-V": 2815.8, "Hartree–Fock": 2823.3, "MP2": 2818.5, "CCSD(T)": 2819.4, "ZBL": 2997.9, "Kr–C": 2719.6, "Molière": 3295.1}, {"distance_Å": 0.5, "r²SCAN": 2053.7, "LDA": 2043.2, "PBE0": 2052.3, "ωB97M-V": 2054.6, "Hartree–Fock": 2060.9, "MP2": 2056.2, "CCSD(T)": 2057.3, "ZBL": 2187.2, "Kr–C": 1966.9, "Molière": 2466.3}, {"distance_Å": 0.6, "r²SCAN": 1170.8, "LDA": 1162.5, "PBE0": 1169.7, "ωB97M-V": 1171.5, "Hartree–Fock": 1176.5, "MP2": 1172.8, "CCSD(T)": 1173.7, "ZBL": 1226.7, "Kr–C": 1083.5, "Molière": 1429.4}, {"distance_Å": 0.7, "r²SCAN": 695.1, "LDA": 688.1, "PBE0": 694.1, "ωB97M-V": 695.3, "Hartree–Fock": 700.2, "MP2": 696.5, "CCSD(T)": 697.3, "ZBL": 725.1, "Kr–C": 629.2, "Molière": 854.7}, {"distance_Å": 0.8, "r²SCAN": 421.5, "LDA": 416.1, "PBE0": 420.8, "ωB97M-V": 421.8, "Hartree–Fock": 425.5, "MP2": 422.1, "CCSD(T)": 422.9, "ZBL": 445.6, "Kr–C": 379.9, "Molière": 522.3}, {"distance_Å": 0.9, "r²SCAN": 264.9, "LDA": 260.7, "PBE0": 264.4, "ωB97M-V": 265.2, "Hartree–Fock": 268.3, "MP2": 265.1, "CCSD(T)": 265.8, "ZBL": 282.3, "Kr–C": 236.0, "Molière": 324.4}, {"distance_Å": 1.0, "r²SCAN": 172.7, "LDA": 169.3, "PBE0": 172.4, "ωB97M-V": 173.0, "Hartree–Fock": 175.9, "MP2": 172.7, "CCSD(T)": 173.4, "ZBL": 183.5, "Kr–C": 149.7, "Molière": 204.0}, {"distance_Å": 1.1, "r²SCAN": 115.8, "LDA": 112.9, "PBE0": 115.6, "ωB97M-V": 116.1, "Hartree–Fock": 118.9, "MP2": 115.8, "CCSD(T)": 116.5, "ZBL": 121.8, "Kr–C": 96.51, "Molière": 129.6}, {"distance_Å": 1.2, "r²SCAN": 79.04, "LDA": 76.57, "PBE0": 78.9, "ωB97M-V": 79.41, "Hartree–Fock": 81.96, "MP2": 79.11, "CCSD(T)": 79.71, "ZBL": 82.51, "Kr–C": 62.99, "Molière": 83.0}, {"distance_Å": 1.3, "r²SCAN": 54.5, "LDA": 52.39, "PBE0": 54.42, "ωB97M-V": 54.88, "Hartree–Fock": 57.16, "MP2": 54.62, "CCSD(T)": 55.15, "ZBL": 56.87, "Kr–C": 41.5, "Molière": 53.54}, {"distance_Å": 1.4, "r²SCAN": 37.83, "LDA": 36.04, "PBE0": 37.8, "ωB97M-V": 38.19, "Hartree–Fock": 40.17, "MP2": 37.98, "CCSD(T)": 38.43, "ZBL": 39.83, "Kr–C": 27.56, "Molière": 34.74}, {"distance_Å": 1.5, "r²SCAN": 26.39, "LDA": 24.88, "PBE0": 26.4, "ωB97M-V": 26.72, "Hartree–Fock": 28.39, "MP2": 26.55, "CCSD(T)": 26.92, "ZBL": 28.31, "Kr–C": 18.41, "Molière": 22.66}, {"distance_Å": 1.6, "r²SCAN": 18.5, "LDA": 17.22, "PBE0": 18.53, "ωB97M-V": 18.78, "Hartree–Fock": 20.18, "MP2": 18.66, "CCSD(T)": 18.95, "ZBL": 20.4, "Kr–C": 12.37, "Molière": 14.84}, {"distance_Å": 1.8, "r²SCAN": 9.198, "LDA": 8.268, "PBE0": 9.251, "ωB97M-V": 9.388, "Hartree–Fock": 10.38, "MP2": 9.322, "CCSD(T)": 9.51, "ZBL": 10.97, "Kr–C": 5.649, "Molière": 6.442}, {"distance_Å": 2.0, "r²SCAN": 4.6, "LDA": 3.917, "PBE0": 4.671, "ωB97M-V": 4.745, "Hartree–Fock": 5.48, "MP2": 4.692, "CCSD(T)": 4.826, "ZBL": 6.134, "Kr–C": 2.615, "Molière": 2.831}, {"distance_Å": 2.2, "r²SCAN": 2.281, "LDA": 1.775, "PBE0": 2.358, "ωB97M-V": 2.393, "Hartree–Fock": 2.957, "MP2": 2.346, "CCSD(T)": 2.45, "ZBL": 3.538, "Kr–C": 1.223, "Molière": 1.257}, {"distance_Å": 2.4, "r²SCAN": 1.1, "LDA": 0.726, "PBE0": 1.175, "ωB97M-V": 1.182, "Hartree–Fock": 1.62, "MP2": 1.142, "CCSD(T)": 1.226, "ZBL": 2.09, "Kr–C": 0.577, "Molière": 0.563}, {"distance_Å": 2.6, "r²SCAN": 0.503, "LDA": 0.228, "PBE0": 0.57, "ωB97M-V": 0.559, "Hartree–Fock": 0.895, "MP2": 0.525, "CCSD(T)": 0.591, "ZBL": 1.257, "Kr–C": 0.274, "Molière": 0.254}, {"distance_Å": 2.8, "r²SCAN": 0.206, "LDA": 0.007, "PBE0": 0.264, "ωB97M-V": 0.242, "Hartree–Fock": 0.496, "MP2": 0.214, "CCSD(T)": 0.264, "ZBL": 0.767, "Kr–C": 0.131, "Molière": 0.115}, {"distance_Å": 3.0, "r²SCAN": 0.065, "LDA": -0.077, "PBE0": 0.113, "ωB97M-V": 0.086, "Hartree–Fock": 0.275, "MP2": 0.063, "CCSD(T)": 0.101, "ZBL": 0.472, "Kr–C": 0.063, "Molière": 0.052}, {"distance_Å": 3.25, "r²SCAN": -0.006, "LDA": -0.098, "PBE0": 0.029, "ωB97M-V": 0.004, "Hartree–Fock": 0.13, "MP2": -0.015, "CCSD(T)": 0.011, "ZBL": 0.261, "Kr–C": 0.025, "Molière": 0.02}], "closest_approach": {"about": "The turning point of a head-on collision with that energy in the centre-of-mass frame, by interpolating each method's energies.", "values": [{"energy_eV": 1, "distance_Å": {"r²SCAN": 2.425, "LDA": 2.332, "PBE0": 2.445, "ωB97M-V": 2.446, "Hartree–Fock": 2.563, "MP2": 2.435, "CCSD(T)": 2.457, "ZBL": 2.692, "Kr–C": 2.253, "Molière": 2.257}, "formulas'_errors_in_%_of_r²SCAN's_distance": {"ZBL": 11.0, "Kr–C": -7.1, "Molière": -7.0}, "of_the_methods_but_Hartree–Fock": {"spread_in_%_of_r²SCAN's_distance": 5.2, "against_ZBL": "all stop the atoms closer together"}}, {"energy_eV": 3, "distance_Å": {"r²SCAN": 2.122, "LDA": 2.069, "PBE0": 2.13, "ωB97M-V": 2.134, "Hartree–Fock": 2.195, "MP2": 2.13, "CCSD(T)": 2.141, "ZBL": 2.262, "Kr–C": 1.964, "Molière": 1.986}, "formulas'_errors_in_%_of_r²SCAN's_distance": {"ZBL": 6.6, "Kr–C": -7.5, "Molière": -6.4}, "of_the_methods_but_Hartree–Fock": {"spread_in_%_of_r²SCAN's_distance": 3.4, "against_ZBL": "all stop the atoms closer together"}}, {"energy_eV": 10, "distance_Å": {"r²SCAN": 1.776, "LDA": 1.748, "PBE0": 1.777, "ωB97M-V": 1.782, "Hartree–Fock": 1.812, "MP2": 1.78, "CCSD(T)": 1.785, "ZBL": 1.831, "Kr–C": 1.654, "Molière": 1.694}, "formulas'_errors_in_%_of_r²SCAN's_distance": {"ZBL": 3.1, "Kr–C": -6.9, "Molière": -4.6}, "of_the_methods_but_Hartree–Fock": {"spread_in_%_of_r²SCAN's_distance": 2.1, "against_ZBL": "all stop the atoms closer together"}}, {"energy_eV": 30, "distance_Å": {"r²SCAN": 1.464, "LDA": 1.449, "PBE0": 1.464, "ωB97M-V": 1.467, "Hartree–Fock": 1.484, "MP2": 1.466, "CCSD(T)": 1.469, "ZBL": 1.483, "Kr–C": 1.379, "Molière": 1.434}, "formulas'_errors_in_%_of_r²SCAN's_distance": {"ZBL": 1.3, "Kr–C": -5.8, "Molière": -2.1}, "of_the_methods_but_Hartree–Fock": {"spread_in_%_of_r²SCAN's_distance": 1.4, "against_ZBL": "all stop the atoms closer together"}}, {"energy_eV": 100, "distance_Å": {"r²SCAN": 1.138, "LDA": 1.131, "PBE0": 1.137, "ωB97M-V": 1.139, "Hartree–Fock": 1.146, "MP2": 1.138, "CCSD(T)": 1.14, "ZBL": 1.15, "Kr–C": 1.092, "Molière": 1.158}, "formulas'_errors_in_%_of_r²SCAN's_distance": {"ZBL": 1.1, "Kr–C": -4.1, "Molière": 1.8}, "of_the_methods_but_Hartree–Fock": {"spread_in_%_of_r²SCAN's_distance": 0.8, "against_ZBL": "all stop the atoms closer together"}}, {"energy_eV": 300, "distance_Å": {"r²SCAN": 0.872, "LDA": 0.869, "PBE0": 0.872, "ωB97M-V": 0.873, "Hartree–Fock": 0.875, "MP2": 0.873, "CCSD(T)": 0.873, "ZBL": 0.886, "Kr–C": 0.849, "Molière": 0.917}, "formulas'_errors_in_%_of_r²SCAN's_distance": {"ZBL": 1.6, "Kr–C": -2.7, "Molière": 5.1}, "of_the_methods_but_Hartree–Fock": {"spread_in_%_of_r²SCAN's_distance": 0.5, "against_ZBL": "all stop the atoms closer together"}}, {"energy_eV": 1000, "distance_Å": {"r²SCAN": 0.63, "LDA": 0.628, "PBE0": 0.629, "ωB97M-V": 0.63, "Hartree–Fock": 0.631, "MP2": 0.63, "CCSD(T)": 0.63, "ZBL": 0.638, "Kr–C": 0.614, "Molière": 0.669}, "formulas'_errors_in_%_of_r²SCAN's_distance": {"ZBL": 1.3, "Kr–C": -2.4, "Molière": 6.2}, "of_the_methods_but_Hartree–Fock": {"spread_in_%_of_r²SCAN's_distance": 0.3, "against_ZBL": "all stop the atoms closer together"}}, {"energy_eV": 3000, "distance_Å": {"r²SCAN": 0.4404, "LDA": 0.4397, "PBE0": 0.4403, "ωB97M-V": 0.4404, "Hartree–Fock": 0.4408, "ZBL": 0.4499, "Kr–C": 0.4355, "Molière": 0.4659}, "formulas'_errors_in_%_of_r²SCAN's_distance": {"ZBL": 2.2, "Kr–C": -1.1, "Molière": 5.8}, "of_the_methods_but_Hartree–Fock": {"spread_in_%_of_r²SCAN's_distance": 0.2, "against_ZBL": "all stop the atoms closer together"}}]}, "momentum_transfer_cross_section": {"about": "The classical scattering integral of 1 − cos θ over the impact area, at that energy in the centre-of-mass frame, by our own quadrature. A calculated curve counts only where it's positive, so the pair's attraction is left out. The nuclear stopping is the energy that the moving atom loses to one at rest, integrated over the impact area, and so is that area times half its loss in a head-on collision. It's for the elements' mean masses, and leaves out electronic stopping.", "values": [{"energy_eV": 100, "area_Å²": {"r²SCAN": 4.77, "LDA": 4.71, "PBE0": 4.77, "ωB97M-V": 4.78, "Hartree–Fock": 4.85, "MP2": 4.77, "CCSD(T)": 4.79, "ZBL": 4.84, "Kr–C": 4.32, "Molière": 4.8}, "formulas'_errors_in_%_of_r²SCAN's_area": {"ZBL": 1.4, "Kr–C": -9.4, "Molière": 0.5}, "nuclear_stopping": {"Ar on Tl": {"energy_in_the_laboratory_eV": 120, "eV_Å²": {"r²SCAN": 156.0, "ZBL": 158.0}}, "Tl on Ar": {"energy_in_the_laboratory_eV": 612, "eV_Å²": {"r²SCAN": 798.0, "ZBL": 810.0}}}}, {"energy_eV": 300, "area_Å²": {"r²SCAN": 2.87, "LDA": 2.84, "PBE0": 2.87, "ωB97M-V": 2.87, "Hartree–Fock": 2.89, "MP2": 2.87, "CCSD(T)": 2.87, "ZBL": 2.94, "Kr–C": 2.69, "Molière": 3.1}, "formulas'_errors_in_%_of_r²SCAN's_area": {"ZBL": 2.6, "Kr–C": -6.1, "Molière": 8.0}, "nuclear_stopping": {"Ar on Tl": {"energy_in_the_laboratory_eV": 359, "eV_Å²": {"r²SCAN": 282.0, "ZBL": 289.0}}, "Tl on Ar": {"energy_in_the_laboratory_eV": 1835, "eV_Å²": {"r²SCAN": 1440.0, "ZBL": 1480.0}}}}, {"energy_eV": 1000, "area_Å²": {"r²SCAN": 1.54, "LDA": 1.53, "PBE0": 1.54, "ωB97M-V": 1.54, "Hartree–Fock": 1.55, "MP2": 1.54, "CCSD(T)": 1.55, "ZBL": 1.58, "Kr–C": 1.47, "Molière": 1.74}, "formulas'_errors_in_%_of_r²SCAN's_area": {"ZBL": 2.6, "Kr–C": -5.0, "Molière": 12.5}, "nuclear_stopping": {"Ar on Tl": {"energy_in_the_laboratory_eV": 1195, "eV_Å²": {"r²SCAN": 505.0, "ZBL": 518.0}}, "Tl on Ar": {"energy_in_the_laboratory_eV": 6116, "eV_Å²": {"r²SCAN": 2580.0, "ZBL": 2650.0}}}}, {"energy_eV": 3000, "area_Å²": {"r²SCAN": 0.793, "LDA": 0.79, "PBE0": 0.792, "ωB97M-V": 0.793, "Hartree–Fock": 0.794, "ZBL": 0.822, "Kr–C": 0.767, "Molière": 0.9}, "formulas'_errors_in_%_of_r²SCAN's_area": {"ZBL": 3.7, "Kr–C": -3.2, "Molière": 13.5}, "nuclear_stopping": {"Ar on Tl": {"energy_in_the_laboratory_eV": 3586, "eV_Å²": {"r²SCAN": 778.0, "ZBL": 807.0}}, "Tl on Ar": {"energy_in_the_laboratory_eV": 18348, "eV_Å²": {"r²SCAN": 3980.0, "ZBL": 4130.0}}}}]}, "electronic_states": {"about": "In r²SCAN. The screening is the energy as a share of the bare nuclei's repulsion. The spin is the excess of electrons with one spin over those with the other, or 2S. Where S² is well over S(S + 1), the determinant mixes several spin states, and its spin needn't be the true ground state's. Other methods' spins are given where their lowest configuration's differs. A dipole is positive if the second atom's end is. The next configuration's energy is over the lowest's, and is given only where one that was run lies within 1 eV. It has to differ in its numbers of σ, π, δ or φ electrons, or of doubly filled orbitals.", "values": [{"distance_Å": 0.3, "screening": 0.121, "electrons": "35 σ, 40 π, 20 δ, 4 φ", "spin": 1, "S²": 0.75, "highest_filled_level_eV": -3.06, "dipole_D": 0.39, "next_configuration_eV": 0.04, "starts_tried": 15}, {"distance_Å": 0.35, "screening": 0.095, "electrons": "35 σ, 40 π, 20 δ, 4 φ", "spin": 1, "S²": 0.75, "highest_filled_level_eV": -3.02, "dipole_D": 0.91, "next_configuration_eV": 0.58, "starts_tried": 17}, {"distance_Å": 0.4, "screening": 0.0754, "electrons": "35 σ, 40 π, 20 δ, 4 φ", "spin": 1, "S²": 0.75, "highest_filled_level_eV": -2.44, "dipole_D": 0.96, "next_configuration_eV": 0.08, "starts_tried": 16}, {"distance_Å": 0.45, "screening": 0.0603, "electrons": "36 σ, 40 π, 19 δ, 4 φ", "spin": 1, "S²": 0.76, "highest_filled_level_eV": -2.12, "dipole_D": 1.27, "spin_in_other_methods": {"Hartree–Fock": 3}, "next_configuration_eV": 0.32, "starts_tried": 22}, {"distance_Å": 0.5, "screening": 0.0489, "electrons": "36 σ, 41 π, 18 δ, 4 φ", "spin": 3, "S²": 3.76, "highest_filled_level_eV": -2.25, "dipole_D": -1.43, "next_configuration_eV": 0.52, "starts_tried": 26}, {"distance_Å": 0.6, "screening": 0.0335, "electrons": "37 σ, 42 π, 16 δ, 4 φ", "spin": 3, "S²": 3.75, "highest_filled_level_eV": -3.55, "dipole_D": -3.88, "next_configuration_eV": 0.32, "starts_tried": 18}, {"distance_Å": 0.7, "screening": 0.0232, "electrons": "38 σ, 41 π, 16 δ, 4 φ", "spin": 1, "S²": 0.76, "highest_filled_level_eV": -2.69, "dipole_D": -1.7, "starts_tried": 13}, {"distance_Å": 0.8, "screening": 0.0161, "electrons": "38 σ, 41 π, 16 δ, 4 φ", "spin": 1, "S²": 0.76, "highest_filled_level_eV": -2.59, "dipole_D": -0.86, "starts_tried": 11}, {"distance_Å": 0.9, "screening": 0.0114, "electrons": "38 σ, 41 π, 16 δ, 4 φ", "spin": 1, "S²": 0.76, "highest_filled_level_eV": -2.63, "dipole_D": -1.07, "starts_tried": 11}, {"distance_Å": 1.0, "screening": 0.00823, "electrons": "38 σ, 41 π, 16 δ, 4 φ", "spin": 1, "S²": 0.76, "highest_filled_level_eV": -2.72, "dipole_D": -1.69, "starts_tried": 10}, {"distance_Å": 1.1, "screening": 0.00607, "electrons": "38 σ, 41 π, 16 δ, 4 φ", "spin": 1, "S²": 0.76, "highest_filled_level_eV": -2.8, "dipole_D": -2.46, "starts_tried": 10}, {"distance_Å": 1.2, "screening": 0.00452, "electrons": "38 σ, 41 π, 16 δ, 4 φ", "spin": 1, "S²": 0.76, "highest_filled_level_eV": -2.82, "dipole_D": -3.21, "starts_tried": 10}, {"distance_Å": 1.3, "screening": 0.00337, "electrons": "38 σ, 41 π, 16 δ, 4 φ", "spin": 1, "S²": 0.76, "highest_filled_level_eV": -2.8, "dipole_D": -3.82, "starts_tried": 10}, {"distance_Å": 1.4, "screening": 0.00252, "electrons": "38 σ, 41 π, 16 δ, 4 φ", "spin": 1, "S²": 0.76, "highest_filled_level_eV": -2.75, "dipole_D": -4.24, "starts_tried": 9}, {"distance_Å": 1.5, "screening": 0.00189, "electrons": "38 σ, 41 π, 16 δ, 4 φ", "spin": 1, "S²": 0.76, "highest_filled_level_eV": -2.69, "dipole_D": -4.45, "starts_tried": 9}, {"distance_Å": 1.6, "screening": 0.00141, "electrons": "38 σ, 41 π, 16 δ, 4 φ", "spin": 1, "S²": 0.76, "highest_filled_level_eV": -2.63, "dipole_D": -4.47, "starts_tried": 9}, {"distance_Å": 1.8, "screening": 0.000789, "electrons": "38 σ, 41 π, 16 δ, 4 φ", "spin": 1, "S²": 0.76, "highest_filled_level_eV": -2.56, "dipole_D": -4.1, "starts_tried": 6}, {"distance_Å": 2.0, "screening": 0.000438, "electrons": "38 σ, 41 π, 16 δ, 4 φ", "spin": 1, "S²": 0.75, "highest_filled_level_eV": -2.56, "dipole_D": -3.45, "starts_tried": 6}, {"distance_Å": 2.2, "screening": 0.000239, "electrons": "38 σ, 41 π, 16 δ, 4 φ", "spin": 1, "S²": 0.75, "highest_filled_level_eV": -2.59, "dipole_D": -2.74, "starts_tried": 6}, {"distance_Å": 2.4, "screening": 0.000126, "electrons": "38 σ, 41 π, 16 δ, 4 φ", "spin": 1, "S²": 0.75, "highest_filled_level_eV": -2.65, "dipole_D": -2.09, "starts_tried": 6}, {"distance_Å": 2.6, "screening": 6.22e-05, "electrons": "38 σ, 41 π, 16 δ, 4 φ", "spin": 1, "S²": 0.75, "highest_filled_level_eV": -2.7, "dipole_D": -1.54, "starts_tried": 6}, {"distance_Å": 2.8, "screening": 2.75e-05, "electrons": "38 σ, 41 π, 16 δ, 4 φ", "spin": 1, "S²": 0.75, "highest_filled_level_eV": -2.75, "dipole_D": -1.11, "next_configuration_eV": 0.79, "starts_tried": 6}, {"distance_Å": 3.0, "screening": 9.29e-06, "electrons": "38 σ, 41 π, 16 δ, 4 φ", "spin": 1, "S²": 0.75, "highest_filled_level_eV": -2.79, "dipole_D": -0.79, "next_configuration_eV": 0.56, "starts_tried": 6}, {"distance_Å": 3.25, "screening": -9.04e-07, "electrons": "38 σ, 41 π, 16 δ, 4 φ", "spin": 1, "S²": 0.75, "highest_filled_level_eV": -2.83, "dipole_D": -0.51, "next_configuration_eV": 0.35, "starts_tried": 6}]}, "convergence_with_the_basis": [{"distance_Å": 0.45, "r²SCAN_eV": {"double_zeta": 2844.0, "triple_zeta": 2815.0, "quadruple_zeta": 2811.7}, "triple_over_quadruple_in_%": 0.1}, {"distance_Å": 0.9, "r²SCAN_eV": {"double_zeta": 271.0, "triple_zeta": 264.9, "quadruple_zeta": 264.0}, "triple_over_quadruple_in_%": 0.3}, {"distance_Å": 1.5, "r²SCAN_eV": {"double_zeta": 27.17, "triple_zeta": 26.39, "quadruple_zeta": 26.3}, "triple_over_quadruple_in_%": 0.4}, {"distance_Å": 2.2, "r²SCAN_eV": {"double_zeta": 2.352, "triple_zeta": 2.281, "quadruple_zeta": 2.267}, "triple_over_quadruple_in_%": 0.6}], "against_VASP": {"about": "How close VASP's PAW files can come. These are other runs than those above: r²SCAN without spin and with Fermi smearing of 0.3 eV, for the pair and its atoms, so that both codes treat spin and occupations alike. The values are free energies. VASP had its PBE-made files, a cubic box of 11 Å and the stated cutoff. Its error is against PySCF with all electrons, and includes those of its frozen cores, its overlapping spheres, its cutoff and its box, and that of PySCF's basis. The box's reached 3.5% in tests with Cs, at 3 eV. VASP's error is given as a percentage only where the all-electron repulsion is over 3 eV. A null is a run that didn't converge or finish, as VASP's may not where its spheres overlap far.", "values": [{"distance_Å": 1.0, "all_electrons_eV": 172.7, "VASP_eV": {"Ar and Tl at 400 eV": 128.2, "Ar and Tl_d at 400 eV": 177.7, "Ar_GW and Tl_sv_GW at 900 eV": 178.7}, "error_in_%": {"Ar and Tl at 400 eV": -25.8, "Ar and Tl_d at 400 eV": 2.9, "Ar_GW and Tl_sv_GW at 900 eV": 3.4}}, {"distance_Å": 1.1, "all_electrons_eV": 115.8, "VASP_eV": {"Ar and Tl at 400 eV": 106.4, "Ar and Tl_d at 400 eV": 124.8, "Ar_GW and Tl_sv_GW at 900 eV": 120.7}, "error_in_%": {"Ar and Tl at 400 eV": -8.1, "Ar and Tl_d at 400 eV": 7.8, "Ar_GW and Tl_sv_GW at 900 eV": 4.2}}, {"distance_Å": 1.2, "all_electrons_eV": 79.08, "VASP_eV": {"Ar and Tl at 400 eV": 87.45, "Ar and Tl_d at 400 eV": 85.45, "Ar_GW and Tl_sv_GW at 900 eV": 82.72}, "error_in_%": {"Ar and Tl at 400 eV": 10.6, "Ar and Tl_d at 400 eV": 8.1, "Ar_GW and Tl_sv_GW at 900 eV": 4.6}}, {"distance_Å": 1.3, "all_electrons_eV": 54.55, "VASP_eV": {"Ar and Tl at 400 eV": 68.68, "Ar and Tl_d at 400 eV": 57.72, "Ar_GW and Tl_sv_GW at 900 eV": 56.95}, "error_in_%": {"Ar and Tl at 400 eV": 25.9, "Ar and Tl_d at 400 eV": 5.8, "Ar_GW and Tl_sv_GW at 900 eV": 4.4}}, {"distance_Å": 1.4, "all_electrons_eV": 37.87, "VASP_eV": {"Ar and Tl at 400 eV": 51.09, "Ar and Tl_d at 400 eV": 39.07, "Ar_GW and Tl_sv_GW at 900 eV": 39.23}, "error_in_%": {"Ar and Tl at 400 eV": 34.9, "Ar and Tl_d at 400 eV": 3.2, "Ar_GW and Tl_sv_GW at 900 eV": 3.6}}, {"distance_Å": 1.5, "all_electrons_eV": 26.44, "VASP_eV": {"Ar and Tl at 400 eV": 36.91, "Ar and Tl_d at 400 eV": 26.78, "Ar_GW and Tl_sv_GW at 900 eV": 27.1}, "error_in_%": {"Ar and Tl at 400 eV": 39.6, "Ar and Tl_d at 400 eV": 1.3, "Ar_GW and Tl_sv_GW at 900 eV": 2.5}}, {"distance_Å": 1.6, "all_electrons_eV": 18.54, "VASP_eV": {"Ar and Tl at 400 eV": 26.25, "Ar and Tl_d at 400 eV": 18.63, "Ar_GW and Tl_sv_GW at 900 eV": 18.82}, "error_in_%": {"Ar and Tl at 400 eV": 41.6, "Ar and Tl_d at 400 eV": 0.5, "Ar_GW and Tl_sv_GW at 900 eV": 1.5}}, {"distance_Å": 1.8, "all_electrons_eV": 9.241, "VASP_eV": {"Ar and Tl at 400 eV": 12.93, "Ar and Tl_d at 400 eV": 9.289, "Ar_GW and Tl_sv_GW at 900 eV": 9.283}, "error_in_%": {"Ar and Tl at 400 eV": 39.9, "Ar and Tl_d at 400 eV": 0.5, "Ar_GW and Tl_sv_GW at 900 eV": 0.5}}, {"distance_Å": 2.0, "all_electrons_eV": 4.651, "VASP_eV": {"Ar and Tl at 400 eV": 6.169, "Ar and Tl_d at 400 eV": 4.686, "Ar_GW and Tl_sv_GW at 900 eV": 4.659}, "error_in_%": {"Ar and Tl at 400 eV": 32.6, "Ar and Tl_d at 400 eV": 0.8, "Ar_GW and Tl_sv_GW at 900 eV": 0.2}}, {"distance_Å": 2.2, "all_electrons_eV": 2.341, "VASP_eV": {"Ar and Tl at 400 eV": 2.835, "Ar and Tl_d at 400 eV": 2.361, "Ar_GW and Tl_sv_GW at 900 eV": 2.34}}]}, "run_times": ["a free atom's levels in PySCF, in r²SCAN and then Hartree–Fock, to choose its frozen core, 2 runs (1 atoms): 3 to 9 s each on 16 vCPUs (AMD EPYC).", "all-electron runs of a free atom in PySCF: a search of its configurations in r²SCAN, and then LDA, PBE0, ωB97M-V, Hartree–Fock, MP2 and CCSD(T), 2 runs (1 atoms): 6 to 54 s each on 16 vCPUs (AMD EPYC, Intel Xeon).", "all-electron runs of the pair at each distance in PySCF: a search of its configurations in r²SCAN, and then LDA, PBE0, ωB97M-V, Hartree–Fock, MP2 and CCSD(T) (2 atoms): 2,868 s on 32 vCPUs (AMD EPYC).", "a search of the pair's configurations, in all-electron Hartree–Fock in PySCF (2 atoms): 861 s on 16 vCPUs (AMD EPYC).", "all-electron r²SCAN single points without spin in PySCF, of the pair and its atoms (2 atoms): 126 s on 16 vCPUs (AMD EPYC)."]}